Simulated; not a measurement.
{"property": "core-level binding energies and their shifts (XPS)", "surface": "bare monoclinic ZrO₂(001)", "species": "EtSH (ethanethiol), after a reaction on the surface. It is split into C2H5S (bonded to the surface's Zr) and H (bonded to the surface's O). Within the adsorbate 1 S–H bond opened.", "structure_from": "r²SCAN+rVV10 in our DFT code relaxed it, after a search with a learned potential. That search was for the whole adsorbate and met this product on the way, so other products may lie lower, and the barrier to it wasn't calculated. In that functional it lies at -2.02 eV from the clean slab and the free adsorbate.", "series": ["Core levels of the products of the adsorption of EtSH on monoclinic ZrO₂(001), changing how the surface is ended"], "slab": "The slab was cut from the bulk crystal, with 4 trilayers, of which the lowest is held. Its back is bare and relaxed. Here its cell has 64 O, 32 Zr, 2 C, S and 6 H in all, on 1.07 nm², which makes 0.93 of the added species per nm². The clean face is metastable, as a rearranged form of a slab of 96 atoms lies about 0.3 eV lower in r²SCAN+rVV10.", "definition": "A binding energy is the energy that takes one electron out of that atom's core shell, with the other electrons relaxed and the nuclei held, as in the main line of an X-ray photoelectron spectrum (XPS). It counts from the clean face's vacuum level, with the substrate's own lines held where they are on the clean face, as spectra are aligned in practice. A measured spectrum counts from the sample's Fermi level, and so lies several eV lower, so it's the distances between the lines here, the substrate's included, that compare with one. A shift is this line less the other, so that a positive one is a higher binding energy. Its initial-state part is the change in the depth of the shell's Kohn–Sham level without a hole, and its final-state part is the rest, which is negative where the hole is better screened. Satellites, multiplets and vibrations are left out.", "method": "Plane-wave PAW DFT in VASP 6.6.1, in r²SCAN, HSE06 and PBEsol, all on that one structure, with a cutoff of 450 eV, real-space projectors, Gaussian smearing of 0.05 eV, the Γ point, and the Coulomb kernel cut off across the vacuum. The PAW files are O, Zr_sv, C, S_GW and H. Each energy is the difference of two self-consistent total energies, with and without the hole (ΔSCF). The hole is spherical and has no spin, and the rest of the core is frozen. The runs have no spin. The electron leaves the slab. Our own classical correction turns the thin slab, with a hole in every cell, into a thick solid with one hole. It treats the hole as a charge in a layered dielectric (after Komsa and Pasquarello, Phys. Rev. Lett. 110, 095505, 2013), whose permittivity is the slab's own answer to a field in r²SCAN. With a hole the bands' fillings are held, with few or no empty bands, so VASP's warnings of too few bands and of their order are expected. The energy is minimised until a step gains under 3 meV, or for at most 16 steps (twice, if those still gain over 30), in PBEsol from the ground state's orbitals, and then in each other functional from the last one's. That aims at the state which grows out of the ground state, though where the hole pulls an empty level down, electrons can drift into it. Charges are Bader's, from critic2, and count the hole's own. They're only a rough guide to a shift, since a hole makes its atom's basin swell, and the border between two atoms of one element moves easily. So a species' gain of Bader electrons overstates what the hole draws from the slab, most of all where its atom is bonded to the surface. A bond here is a distance within about 0.4 Å of the sum of two covalent radii.", "scale": "The calculation gives only differences, so each functional is made to match one measured line of each element, which no shift depends on: S 2p3/2 at 170.2 eV in H2S gas (as given by Jolly, 1980); C 1s at 290.84 eV in CH4 gas (as given by Wang and Chong, 2025); Zr 3d5/2 at 178.8 eV from the Fermi level in zirconium (as given by the X-Ray Data Booklet), with HSE06 made to match r²SCAN on ZrCl4 gas instead; O 1s at 539.9 eV in H2O gas (as given by Ozaki et al., 2016). ", "known_errors": "Our lab check was on OH, water and small molecules on oxides, half of them on TiO₂. r²SCAN missed 14 measured shifts between two lines of one element in one sample by 0.30 eV on average, or 11% of their mean size (HSE06 by 0.31 eV and PBEsol by 0.29 eV), and by 1.1 at most, and had the right sign in 14 of the 14 of 0.2 eV or more. It missed 4 distances between lines of unlike elements by 0.34 eV on average, or 0.16% (HSE06 by 0.26 eV and PBEsol by 0.53 eV), and by 0.5 at most. That met our own marks. It had no case like this one, with such a species on this sort of substrate, so these values' errors may be larger. A transition metal's own line in a compound is less sure: r²SCAN missed 6 measured shifts of Ti, Cr, Fe and Co between gases by 0.45 eV on average, or 18% (HSE06 by 0.30 eV). The scale of Zr is set in a metallic crystal, and carries over to other materials less well. On such scales r²SCAN's binding energies of gases were off from measurements by -0.1 to +0.1 eV for Sn, -1.2 to -0.3 eV for Ti, -1.1 to -0.3 eV for Cr, +0.3 to +0.4 eV for Fe and +0.2 to +0.9 eV for Co (at most 0.3%), and no other element was tested. A distance between such a line and another element's has that error too, and shifts between like compounds should be surer. On the molecules by which we chose the PAW files, r²SCAN's shifts differed on average from those of all-electron PySCF, whose whole core relaxes, by 0.29 eV for S (6%; 6 molecules; 0.05 eV in the final-state part alone), 0.05 eV for C (1%; 10 molecules; 0.03 eV in the final-state part alone), 0.05 eV for Zr (2%; 4 molecules; 0.05 eV in the final-state part alone) and 0.03 eV for O (2%; 8 molecules; 0.05 eV in the final-state part alone). In tests on a few insulators and semiconductors, a line moved by 0.03 eV on average and 0.16 at most with the holes twice as far apart, at the same coverage (21 holes, in PBEsol); by 0.03 eV on average and 0.10 at most with a thicker slab (9 holes, in PBEsol); by 0.01 eV on average and 0.08 at most with a finer k-mesh (15 holes, in PBEsol); by 0.03 eV on average and 0.13 at most with a cutoff of 600 eV and exact projectors (9 holes, in r²SCAN). Between our thin slabs of one compound, the distance of the substrate's own lines from each other varies by up to about 0.4 eV (0.7 in SrTiO₃). No shift of a surface species from a free molecule was checked against measurements, and such a one also has the error of the face's vacuum level. The lines are for this coverage, and include the field of the species in the other cells. In three PBEsol tests outside metals, a quarter of the coverage moved a line by 0.14 to 0.37 eV, or 14 to 27% of the species' change to the vacuum level. A line also depends on its structure: bonds 0.02 Å shorter moved one molecule's Hf 4f by 0.22 eV.", "substrate": {"about": "Its own lines are of a hole on one atom near the clean slab's middle, which is only 5 Å under its outermost atoms, moved by their initial-state shifts to the mean of that element's atoms there.", "binding_energy_eV": {"Zr 3d5/2": {"r²SCAN": 187.24, "HSE06": 187.28, "PBEsol": 186.89}, "O 1s": {"r²SCAN": 535.68, "HSE06": 535.68, "PBEsol": 535.82}}, "standard_deviation_of_those_atoms'_levels_in_r²SCAN_eV": {"Zr": 0.01, "O": 0.16}, "electronic_permittivity_in_the_slab's_middle_in_r²SCAN": 4.5, "change_of_the_vacuum_level_from_the_clean_face's_in_r²SCAN_eV": -0.3}, "lines": [{"line": "S 2p3/2", "atom": "S1", "which_is": "S in C2H5S, bonded to C, and to 2 Zr of the surface", "atoms_like_it_with_itself": 1, "bond_lengths_ang": {"C": [1.83], "surface Zr": [2.68, 2.71]}, "height_over_the_clean_face's_outermost_heavy_atom_ang": 1.1, "binding_energy_eV": {"r²SCAN": 167.1, "HSE06": 167.16, "PBEsol": 167.25}, "shifts": [{"from": "free EtSH's S bonded to H and C", "eV": {"r²SCAN": -2.07, "HSE06": -2.03, "PBEsol": -1.96}, "initial-state_part_in_r²SCAN_eV": 0.17, "final-state_part_in_r²SCAN_eV": -2.24}], "in_r²SCAN": {"bader_charge_without_and_with_the_hole_e": [-0.64, -0.38], "species'_gain_of_bader_electrons_with_the_hole": 0.34, "correction_for_the_hole's_images_already_included_eV": 3.16}}, {"line": "C 1s", "atom": "C2", "which_is": "C in C2H5S, bonded to 2 H, C and S", "atoms_like_it_with_itself": 1, "bond_lengths_ang": {"H": [1.09, 1.09], "C": [1.52], "S": [1.83]}, "height_over_the_clean_face's_outermost_heavy_atom_ang": 1.9, "binding_energy_eV": {"r²SCAN": 290.3, "HSE06": 290.34, "PBEsol": 290.31}, "shifts": [{"from": "free EtSH's C bonded to 2 H, C and S", "eV": {"r²SCAN": -1.24, "HSE06": -1.21, "PBEsol": -1.27}, "initial-state_part_in_r²SCAN_eV": 0.34, "final-state_part_in_r²SCAN_eV": -1.58}], "in_r²SCAN": {"bader_charge_without_and_with_the_hole_e": [0.0, -1.04], "species'_gain_of_bader_electrons_with_the_hole": 0.22, "correction_for_the_hole's_images_already_included_eV": 3.3}}, {"line": "C 1s", "atom": "C3", "which_is": "C in C2H5S, bonded to 3 H and C", "atoms_like_it_with_itself": 1, "bond_lengths_ang": {"H": [1.09, 1.09, 1.09], "C": [1.52]}, "height_over_the_clean_face's_outermost_heavy_atom_ang": 3.0, "binding_energy_eV": {"r²SCAN": 289.94, "HSE06": 289.96, "PBEsol": 289.94}, "shifts": [{"from": "free EtSH's C bonded to 3 H and C", "eV": {"r²SCAN": -0.96, "HSE06": -0.95, "PBEsol": -0.97}, "initial-state_part_in_r²SCAN_eV": 0.19, "final-state_part_in_r²SCAN_eV": -1.15}], "in_r²SCAN": {"bader_charge_without_and_with_the_hole_e": [0.07, -1.07], "species'_gain_of_bader_electrons_with_the_hole": 0.17, "correction_for_the_hole's_images_already_included_eV": 3.54}}, {"line": "Zr 3d5/2", "atom": "Zr4", "which_is": "surface Zr bonded to 6 O, and to S of the species", "atoms_like_it_with_itself": 1, "bond_lengths_ang": {"O": [2.04, 2.05, 2.12, 2.28, 2.32, 2.44], "species S": [2.71]}, "height_over_the_clean_face's_outermost_heavy_atom_ang": -1.1, "binding_energy_eV": {"r²SCAN": 187.36, "HSE06": 187.4, "PBEsol": 187.01}, "shifts": [{"from": "the substrate's own line", "eV": {"r²SCAN": 0.12, "HSE06": 0.12, "PBEsol": 0.12}, "initial-state_part_in_r²SCAN_eV": 0.22, "final-state_part_in_r²SCAN_eV": -0.1}], "in_r²SCAN": {"bader_charge_without_and_with_the_hole_e": [2.59, 2.57], "correction_for_the_hole's_images_already_included_eV": 2.93}}, {"line": "O 1s", "atom": "O5", "which_is": "surface O bonded to H and 2 Zr", "atoms_like_it_with_itself": 1, "bond_lengths_ang": {"H": [0.97], "Zr": [2.16, 2.44]}, "height_over_the_clean_face's_outermost_heavy_atom_ang": -0.2, "binding_energy_eV": {"r²SCAN": 536.94, "HSE06": 536.95, "PBEsol": 536.95}, "shifts": [{"from": "the substrate's own line", "eV": {"r²SCAN": 1.26, "HSE06": 1.27, "PBEsol": 1.13}, "initial-state_part_in_r²SCAN_eV": 0.38, "final-state_part_in_r²SCAN_eV": 0.88}], "in_r²SCAN": {"bader_charge_without_and_with_the_hole_e": [-1.35, -0.85], "correction_for_the_hole's_images_already_included_eV": 2.98}}, {"line": "Zr 3d5/2", "atom": "Zr6", "which_is": "surface Zr bonded to 5 O, and to S of the species", "atoms_like_it_with_itself": 1, "bond_lengths_ang": {"O": [2.03, 2.05, 2.1, 2.15, 2.31], "species S": [2.68]}, "height_over_the_clean_face's_outermost_heavy_atom_ang": -0.8, "binding_energy_eV": {"r²SCAN": 187.02, "HSE06": 187.06, "PBEsol": 186.7}, "shifts": [{"from": "the substrate's own line", "eV": {"r²SCAN": -0.22, "HSE06": -0.23, "PBEsol": -0.2}, "initial-state_part_in_r²SCAN_eV": -0.19, "final-state_part_in_r²SCAN_eV": -0.03}], "in_r²SCAN": {"bader_charge_without_and_with_the_hole_e": [2.58, 2.57], "correction_for_the_hole's_images_already_included_eV": 2.93}}], "agreement_of_the_functionals": {"shifts_whose_sign_they_agree_on": 6, "shifts_whose_sign_they_disagree_on": 0, "their_mean_span": "0.06 eV, or 6% of the shifts' mean size"}, "clean_face's_top_atoms'_binding_energies_in_r²SCAN_eV": ["O bonded to 2 Zr, 0.2 Å deep: 534.88", "Zr bonded to 5 O, 0.9 Å deep: 187.20", "Zr bonded to 6 O, 1.1 Å deep: 187.10", "O bonded to 3 Zr, 1.7 Å deep: 535.98", "O bonded to 4 Zr, 2.0 Å deep: 535.97", "O bonded to 4 Zr, 2.6 Å deep: 535.77"], "structure": {"about": "In Å, with z along the outward normal. The atoms with lines are numbered, and the rest of the species and the slab's nearest atoms follow.", "cell_ang": [[10.255, 0.0, 0.0], [0.0, 10.464, 0.0], [0.0, 0.0, 24.0]], "atoms": ["S1 0.00 0.00 0.00", "C2 1.25 -1.04 0.85", "C3 0.60 -1.92 1.90", "Zr4 -0.97 -1.33 -2.16", "O5 -2.61 0.23 -1.25", "Zr6 1.13 1.48 -1.92", "H 1.37 -2.51 2.41", "H 0.09 -1.31 2.65", "H -0.12 -2.60 1.45", "H 1.97 -0.35 1.27", "H 1.76 -1.64 0.09", "H -2.28 0.35 -0.35", "O 2.41 2.83 -2.74", "O -0.03 -2.84 -1.16", "O -2.64 -2.39 -2.69", "O -0.08 2.94 -1.14", "O 0.42 -0.06 -3.15", "O 2.86 0.31 -1.44", "Zr -4.07 1.61 -2.03", "O 0.03 -2.65 -3.73", "O 0.05 2.48 -3.70", "O -2.00 -0.27 -3.96", "O -4.78 0.02 -3.14", "O -2.72 2.83 -2.75", "O 2.46 -2.42 -2.79", "Zr 1.34 -3.88 -2.08", "Zr 3.93 -1.14 -2.23", "Zr 1.50 3.66 -4.57", "O 3.14 -0.34 -4.14", "Zr 1.54 -1.54 -4.63", "Zr -3.54 -1.50 -4.55", "Zr -0.79 1.03 -4.90", "O 5.06 -2.44 -1.09"]}, "run_times": ["the ground state of a slab in VASP, in PBEsol and then r²SCAN and then HSE06, with its answer to a field (105 atoms): 1,802 s on 16 vCPUs (AMD EPYC).", "a core hole of a slab in VASP, in PBEsol and then r²SCAN and then HSE06, 6 runs (105 atoms): 937 to 1,317 s each on 16 vCPUs (AMD EPYC, Intel Xeon)."]}